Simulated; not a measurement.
{"formula": "Mg4PtAu", "space_group": "R-3m", "property": "Mössbauer parameters", "of": {"nucleus": "197Au"}, "method": {"name": "r²SCAN", "program": "dft", "known_error": "Those of linear gold(I) were 11 to 38% too small, and those of square-planar gold(III) up to 1.9 mm/s off, most of all where the measured one is near zero."}, "notes": ["Spin–orbit coupling is left out, which can move the gradients at and beside Pt and Au. In our tests it moved some heavy elements' by next to nothing, and Bi's in Bi₂Se₃ by over half.", "The line was fitted to shifts from −1.47 to +2.45 mm/s, so one outside that range may be further off."], "values": {"sites": {"Au": {"isomer_shift_mm_per_s": null, "quadrupole_splitting_mm_per_s": 0.1, "Vzz_1e21_V_per_m2": 0.95, "asymmetry": 0, "Vzz_axis": "along c (towards a neighbouring Mg)"}}}, "structure": {"cell": {"a": 4.447, "c": 22.052}, "sites": [["Mg", "6c", 0, 0, 0.1209], ["Mg", "6c", 0, 0, 0.3718], ["Pt", "3a", 0, 0, 0], ["Au", "3b", 0, 0, 0.5]], "relaxed_in": "r²SCAN", "starting_structure": "a calculated one from the Alexandria database"}, "ground_state": {"method": "r²SCAN", "program": "dft", "energy_above_hull_meV_per_atom": 76, "magnetic_order": "none"}, "notes_on_the_results": {"notes": ["The parameters are for atoms at rest. Velocities are for the γ ray of 77.3 keV. The splitting has the sign of eQVzz, for the ground level's tabulated quadrupole moment Q of +547 mb (Stone, IAEA, INDC(NDS)-0833, 2021).", "At Au the isomer shift comes out as +6.99 mm/s.", "At Au, a coarser mesh of k-points changes the quadrupole splitting by 0.02 mm/s.", "By Löwdin's projections in the DFT code, Au's d orbitals hold 9.87 electrons, and dxy + dx²−y² − (dxz + dyz)/2 − dz² is 0.00, with z along the axis of Vzz. These counts move charge from anions to cations, so they compare only between sites with like neighbours, and to about 0.03 electron. A positive imbalance makes Vzz more positive, but uneven p orbitals, which aren't counted, often outweigh it.", "The isomer shift is against a source in Pt, from the density at the nucleus by a straight line that is fitted to the measured shifts of 12 sites. It misses those by nearly a fifth of their range, so the shift isn't given as a value."]}, "run_times": {"this_property": ["r²SCAN single point with electric field gradients (6 atoms, 2,916 k-points): 48 s on 4 vCPUs (Intel Xeon).", "r²SCAN single point with electric field gradients on a coarser k-mesh as a check (6 atoms, 1,372 k-points): 24 s on 4 vCPUs (Intel Xeon).", "r²SCAN single point (6 atoms, 864 k-points): 29 s on 4 vCPUs (Intel Xeon).", "Together these used 6.7 vCPU-minutes."]}}